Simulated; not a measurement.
{"formula": "RbSrSnSe3", "space_group": "Cmcm", "property": "electric field gradients and quadrupole couplings", "method": {"name": "r²SCAN+rVV10", "program": "dft", "known_error": "In our tests on 74 crystals, 83 quadrupole couplings of various elements lay typically 10% from the measured ones, and within 25% four times in five, though small ones can be far off."}, "notes": ["The gradients are for atoms at rest. Vzz is the tensor's principal value of largest size. A coupling is the size of eQVzz/h, for the isotope's tabulated quadrupole moment Q (Stone, IAEA, INDC(NDS)-0833, 2021). A site's number counts its element's sites in the structure's order.", "Spin–orbit coupling is left out, which can move the gradients at and beside Sn. In our tests it moved some heavy elements' by next to nothing, and Bi's in Bi₂Se₃ by over half."], "caution": "Some of these results are doubtful; see the notes after them.", "values": {"sites": {"Rb": {"Vzz_1e21_V_per_m2": -2.2, "asymmetry": 0.39, "Vzz_axis": "along a", "isotope": "87Rb", "quadrupole_coupling_size_MHz": 7.09, "highest_NQR_line_MHz": 3.63}, "Sr": {"Vzz_1e21_V_per_m2": 2.55, "asymmetry": 0.48, "isotope": "87Sr", "quadrupole_coupling_size_MHz": 18.8, "highest_NQR_line_MHz": 3.08}, "Sn": {"Vzz_1e21_V_per_m2": 12.4, "asymmetry": 0.43}, "Se1": {"Vzz_1e21_V_per_m2": 33.1, "asymmetry": 0.29}, "Se2": {"Vzz_1e21_V_per_m2": 30.1, "asymmetry": 0.18}}}, "structure": {"cell": {"a": 4.862, "b": 14.254, "c": 11.814}, "sites": [["Rb", "4c", 0, 0.2497, 0.25], ["Sr", "4a", 0, 0, 0], ["Sn", "4c", 0, 0.5212, 0.25], ["Se", "4c", 0, 0.9363, 0.25], ["Se", "8f", 0, 0.3692, 0.5767]], "relaxed_in": "r²SCAN+rVV10", "starting_structure": "a calculated one from the Alexandria database"}, "ground_state": {"method": "r²SCAN+rVV10", "program": "dft", "energy_above_hull_meV_per_atom": 62, "magnetic_order": "none"}, "notes_on_the_results": {"notes": ["At Sr, Sn, Se1 and Se2, a coarser mesh of k-points may change the gradient by up to a quarter, or by 0.04 × 10²¹ V/m² where it is small."]}, "run_times": {"this_property": ["r²SCAN+rVV10 single point with electric field gradients, 2 runs (12 atoms): 16 s (240 k-points) and 22 s (450 k-points) on 16 vCPUs (Intel Xeon)."]}}